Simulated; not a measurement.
{"formula": "C20H40N4P2", "space_group": "P-1", "property": "band gap", "method": {"name": "HSE06, without phonons or spin–orbit coupling, but for the values that name the coupling", "program": "dft", "known_error": ""}, "notes": ["Coordinates of k are in the reciprocal axes of the conventional cell."], "structure": {"cell": {"a": 6.145, "b": 9.635, "c": 10.141, "alpha": 74.23, "beta": 73.42, "gamma": 87.35}, "sites": [["C", "2i", -0.0091, 0.0716, 0.2616], ["C", "2i", 0.0907, 0.336, 0.1517], ["C", "2i", 0.1729, 0.1899, 0.2223], ["C", "2i", 0.2, 0.6145, 0.3633], ["C", "2i", 0.2302, 0.1981, 0.3571], ["C", "2i", 0.3069, 0.7309, 0.0576], ["C", "2i", 0.3901, 0.419, 0.751], ["C", "2i", 0.4209, 0.7619, 0.9181], ["C", "2i", 0.4289, 0.6919, 0.2782], ["C", "2i", 0.5047, 0.2164, 0.6373], ["H", "2i", 0.0546, 0.6303, 0.7737], ["H", "2i", 0.0554, 0.9371, 0.8323], ["H", "2i", 0.0395, 0.3299, 0.0588], ["H", "2i", 0.0517, 0.9674, 0.3103], ["H", "2i", 0.0749, 0.2128, 0.4366], ["H", "2i", 0.0638, 0.6916, 0.3709], ["H", "2i", 0.1622, 0.9044, 0.6623], ["H", "2i", 0.1583, 0.5344, 0.3154], ["H", "2i", 0.1474, 0.6701, 0.106], ["H", "2i", 0.2268, 0.4186, 0.1159], ["H", "2i", 0.2051, 0.5577, 0.4713], ["H", "2i", 0.2224, 0.3654, 0.8008], ["H", "2i", 0.3074, 0.0991, 0.4028], ["H", "2i", 0.346, 0.2892, 0.3359], ["H", "2i", 0.3451, 0.1558, 0.6977], ["H", "2i", 0.3663, 0.7291, 0.8386], ["H", "2i", 0.3855, 0.4986, 0.6518], ["H", "2i", 0.3643, 0.8607, 0.3872], ["H", "2i", 0.4251, 0.4755, 0.8232], ["H", "2i", 0.4826, 0.2856, 0.5373], ["P", "2i", 0.3794, 0.0896, 0.9767], ["N", "2i", 0.3808, 0.1511, 0.123], ["N", "2i", 0.405, 0.7893, 0.1417]], "relaxed_in": "r²SCAN+rVV10", "starting_structure": "a measured one from the Crystallography Open Database"}, "values": {"band_gap_eV": 3.78, "gap_type": "direct", "valence_top_at": "zone-boundary point k = (0, 0.5, 0)", "conduction_bottom_at": "zone-boundary point k = (0, 0.5, 0)", "least_direct_gap_eV": 3.78, "band_gap_with_spin_orbit_eV": 3.78}, "ground_state": {"method": "r²SCAN+rVV10", "program": "dft", "energy_above_hull_meV_per_atom": 126, "band_gap_eV": 2.97, "magnetic_order": "none"}, "notes_on_the_results": {"notes": ["The valence bands are as high at the zone-boundary point k = (0, 0.5, 0.5), to within 0.01 eV.", "Spin–orbit coupling doesn't change the gap in r²SCAN on this structure, and so is taken not to change HSE06's.", "The remaining notes are on the crystal's structure and ground state.", "Its volume ends 6% smaller than in the measured structure from which it began. The calculation leaves out thermal and zero-point expansion."]}, "run_times": {"this_property": ["HSE06 single point with band energies (66 atoms, 16 k-points, bands at 4 k-points): 28 s on 32 vCPUs (AMD EPYC).", "r²SCAN single point, 2 runs (66 atoms): 8 s (16 k-points) and 18 s (84 k-points) on 16 vCPUs (AMD EPYC).", "r²SCAN single point with band energies, 2 runs (66 atoms, 16 k-points): 10 s (bands at 36 k-points) and 23 s (bands at 86 k-points) on 16 vCPUs (AMD EPYC).", "r²SCAN+SOC single point with band energies (66 atoms, 16 k-points, with a search for the band edges over many further k-points): 25 s on 16 vCPUs (AMD EPYC).", "Together these used 37 vCPU-minutes.", "Of these, the runs added for a study of the band edges with spin–orbit coupling (methods run: r²SCAN, r²SCAN+SOC) used 22 vCPU-minutes.", "A calculation may also rest on runs that weren't added for it."]}}